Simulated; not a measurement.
{"material": "amorphous SiO₂/largely crystalline HfO₂ with an oxide layer of 75% V and 25% Mg", "family": "dipole layers between amorphous silica and largely crystalline hafnia", "design": {"dopant": "Mg", "codopant": "V", "share": 75}, "added_cations_1e14_per_cm2": {"Mg": 1.81, "V": 5.44}, "method": "Learned potentials made this structure. NEP89 quenched the two films, and PET-MAD relaxed them, and then, with every mass set to 25 u, melted the middle of the stack at 5000 K, held it at 3200 K for 4.5 ps, cooled it to 1400 K in 9 ps and then to 100 K, and relaxed it. r²SCAN at 500 eV (PAW, Γ point, dipole correction) then relaxed it for up to 12 steps, towards 0.12 eV/Å. Atoms tagged 0 stayed where the potentials put them, and those tagged 2 moved as one body. The undoped stacks' and crystalline oxides' values were calculated beforehand in the DFT code, with the same PAW files. A threshold shift is the vacuum step of a blank, which is the same stack with a layer of HfO₂, less this stack's.", "check_against_measurements": "This method missed its check: for six elements, differences between mean shifts were 0.32 V off, where 0.25 was allowed and predicting no change gives 0.44. That supports a large change's direction, and not its size. The other quantities are unchecked. No measured shift was compared for V.", "limits": "There is no silicon channel, gate metal or fixed charge, and the layer was put at the interface by hand. The potentials have no explicit long-range electrostatics. PET-MAD's energies favour large dipoles more than r²SCAN's do, so it probably exaggerates differences between layers. The slab's free faces can set its gap. The melt's height is fixed by an assumed volume for each oxide, which the added thickness mostly repeats.", "note": "This is one small glass. Its step scatters from glass to glass by 0.6 to 1.2 V, depending on the layer, so only the mean of many is a prediction. A state's shares are as the DFT code divides it among the atoms, and another division would give other shares.", "zero_of_the_shifts": "The blank only adds HfO₂ to HfO₂, which should shift nothing, yet its vacuum step lies 0.26 ± 0.05 V from that of the stack with no layer, for an unknown cause. So the zero of these shifts is unsure by about that much, and those from the blank were mostly more negative than the measured ones. This layer's mean shift is negative from the blank and positive from the stack with no layer, so the calculation doesn't show which way it moves a threshold.", "threshold_shift_of_all_cells_V": {"mean": -0.154, "standard_error": 0.07, "cells": 122, "mean_from_the_stack_with_no_layer": 0.121}, "r2SCAN": {"vacuum_step_hafnia_less_silica_eV": -1.47, "slab_gap_eV": 1.918, "highest_filled_state_shares": {"Si": 0.0, "O": 0.95, "Hf": 0.05, "Mg": 0.0, "V": 0.0}, "lowest_empty_state_shares": {"Si": 0.0, "O": 0.23, "Hf": 0.01, "Mg": 0.0, "V": 0.75}, "threshold_shift_V": -0.057, "largest_force_left_eV_per_angstrom": 0.107, "dopants": {"Mg": {"effective_coordination_number": 3.78, "oxygen_bond_angstrom": 2.001, "share_of_its_oxygens_on_Si": 0.29, "share_of_its_oxygens_on_Hf": 0.57}, "V": {"effective_coordination_number": 3.77, "oxygen_bond_angstrom": 1.723, "share_of_its_oxygens_on_Si": 0.21, "share_of_its_oxygens_on_Hf": 0.37}}, "Si_O_Si_bridges": 45, "oxygens_on_one_Si": 6, "O_O_bonds": 0}, "structure_from_the_learned_potentials": {"cell_angstrom": [10.5, 10.5, 30.0], "elements": "Si Si O O Si O Si O Si Si O O O O O O Si O O Si O O Si O O O O O Si O O O O Si O O Si Si O O Si O Si Si O O Si Si O O O O O O Si O O O O O O O Si O O Si O Si Si O O Si O O O Hf Hf O Hf Hf O Hf Hf O O O O O O Hf O O O O O O O O O Hf Hf O O O Hf Hf O O O Hf O O O O Hf O Hf O O Hf Hf O Hf Hf Hf Hf O O O O O Hf O Hf O O O O O Hf O O O Hf O O O O O Mg V O V O O O O O O V V Mg V O O V O O O", "tags": "1010111100011110001000011011000000011001111000111010100111000110000100011122122211121221221112212221211211121222212111221211212111222211212111221111111111111111111111111", "positions_angstrom": [[0.446, 4.909, 11.38], [3.743, 7.962, 6.411], [9.189, 4.783, 15.391], [6.683, 7.696, 8.306], [9.657, 3.921, 14.08], [1.338, 7.998, 9.637], [4.96, 9.45, 12.075], [2.685, 5.607, 9.419], [7.82, 4.75, 7.464], [2.595, 2.684, 7.74], [5.491, 1.182, 6.577], [0.464, 2.597, 17.252], [4.418, 5.793, 12.618], [5.639, 8.166, 12.736], [5.726, 9.842, 10.693], [7.615, 5.301, 8.982], [2.109, 6.927, 8.72], [10.08, 1.79, 8.576], [6.208, 6.611, 10.766], [6.416, 6.373, 9.19], [4.412, 10.348, 8.539], [3.906, 3.559, 8.059], [4.159, 0.345, 7.003], [9.041, 0.304, 12.583], [3.355, 9.131, 11.85], [9.396, 4.462, 7.3], [3.902, 3.101, 12.847], [4.203, 1.442, 10.74], [6.806, 7.455, 6.694], [1.114, 6.364, 7.588], [6.284, 1.548, 9.073], [2.072, 2.208, 9.176], [2.573, 7.153, 5.558], [4.028, 4.717, 9.18], [5.128, 5.672, 8.527], [0.205, 3.529, 10.527], [10.235, 7.767, 9.793], [6.64, 1.864, 7.508], [7.368, 5.939, 6.438], [2.024, 4.884, 11.88], [2.355, 9.858, 12.908], [10.131, 4.79, 12.806], [10.214, 10.137, 11.662], [9.496, 8.738, 6.766], [3.752, 9.564, 6.11], [1.523, 3.654, 7.067], [3.929, 1.551, 12.341], [0.569, 2.11, 9.805], [4.354, 4.162, 10.628], [0.493, 5.216, 5.371], [6.98, 5.901, 13.283], [6.892, 3.44, 7.231], [8.399, 2.963, 13.667], [9.544, 8.254, 8.327], [1.056, 6.641, 5.996], [10.32, 6.221, 10.524], [9.634, 8.882, 10.811], [0.378, 0.836, 10.799], [3.296, 7.754, 7.975], [2.926, 1.389, 6.849], [8.011, 1.134, 7.11], [4.394, 6.619, 16.403], [3.622, 4.514, 12.039], [10.473, 7.84, 5.813], [5.292, 7.533, 6.078], [9.605, 1.288, 7.082], [10.063, 10.273, 6.701], [5.182, 0.573, 9.773], [0.107, 3.94, 6.363], [7.954, 8.522, 6.224], [10.096, 2.412, 5.974], [5.869, 6.566, 12.378], [3.236, 9.281, 20.56], [8.494, 9.377, 20.782], [1.902, 4.088, 22.812], [8.622, 0.587, 24.194], [6.963, 2.331, 19.22], [4.621, 7.593, 22.619], [3.375, 0.59, 24.204], [6.036, 2.339, 23.094], [8.257, 4.116, 18.679], [1.69, 9.432, 19.222], [1.755, 2.313, 19.228], [9.873, 4.092, 22.608], [0.509, 2.401, 20.858], [9.872, 0.59, 22.612], [4.671, 2.343, 24.57], [5.77, 9.275, 20.946], [4.621, 0.593, 22.616], [0.789, 5.84, 23.094], [3.209, 2.322, 20.724], [0.309, 4.383, 18.922], [8.236, 0.593, 18.931], [9.87, 7.591, 22.609], [1.902, 7.592, 22.814], [8.464, 5.811, 20.667], [9.92, 2.342, 24.568], [7.48, 9.34, 24.618], [7.479, 5.835, 24.623], [7.076, 9.386, 19.291], [6.036, 9.34, 23.096], [2.846, 4.059, 18.966], [5.751, 4.097, 19.031], [2.229, 2.34, 24.629], [9.616, 7.616, 20.502], [9.587, 0.608, 20.488], [3.25, 5.869, 20.731], [2.23, 9.34, 24.628], [4.411, 8.966, 16.666], [3.374, 7.59, 24.206], [7.151, 0.589, 22.802], [4.621, 4.097, 22.618], [1.901, 0.59, 22.816], [0.459, 0.539, 19.011], [0.788, 2.339, 23.098], [5.738, 2.355, 20.94], [7.032, 5.856, 19.159], [5.794, 5.923, 20.885], [9.92, 9.336, 24.568], [8.625, 7.586, 24.195], [9.561, 4.131, 20.498], [7.478, 2.337, 24.617], [4.328, 0.595, 20.467], [4.474, 7.581, 20.503], [0.788, 9.339, 23.097], [1.734, 5.814, 19.335], [7.152, 4.09, 22.804], [7.03, 0.621, 14.652], [8.445, 2.405, 20.655], [4.073, 0.934, 15.852], [7.148, 7.588, 22.81], [3.374, 4.089, 24.205], [9.92, 5.837, 24.565], [8.624, 4.087, 24.193], [0.6, 7.608, 19.124], [0.505, 9.381, 20.962], [4.671, 5.84, 24.58], [1.535, 0.621, 15.827], [2.228, 5.84, 24.625], [4.334, 4.07, 20.472], [8.231, 7.632, 18.997], [0.507, 5.815, 20.995], [4.673, 9.342, 24.574], [6.034, 5.837, 23.101], [3.162, 7.404, 18.804], [2.857, 9.377, 14.396], [2.928, 0.667, 18.863], [2.456, 0.976, 12.749], [5.74, 7.668, 18.849], [7.551, 5.96, 15.07], [7.525, 0.527, 16.312], [5.739, 0.6, 19.087], [3.252, 10.091, 15.961], [6.529, 7.833, 15.172], [0.808, 9.485, 12.672], [6.929, 6.242, 17.027], [0.276, 2.798, 14.552], [7.014, 1.926, 17.026], [7.0, 9.525, 17.09], [5.893, 7.667, 16.629], [0.269, 1.632, 15.885], [9.692, 4.233, 17.291], [2.956, 7.397, 17.086], [2.015, 8.982, 17.128], [4.897, 0.35, 12.973], [7.804, 1.401, 13.181], [6.838, 1.752, 11.994], [9.284, 0.682, 16.041], [1.808, 6.201, 17.052]]}, "structure_after_r2SCAN": {"cell_angstrom": [10.5, 10.5, 30.0], "elements": "Si Si O O Si O Si O Si Si O O O O O O Si O O Si O O Si O O O O O Si O O O O Si O O Si Si O O Si O Si Si O O Si Si O O O O O O Si O O O O O O O Si O O Si O Si Si O O Si O O O Hf Hf O Hf Hf O Hf Hf O O O O O O Hf O O O O O O O O O Hf Hf O O O Hf Hf O O O Hf O O O O Hf O Hf O O Hf Hf O Hf Hf Hf Hf O O O O O Hf O Hf O O O O O Hf O O O Hf O O O O O Mg V O V O O O O O O V V Mg V O O V O O O", "tags": "1010111100011110001000011011000000011001111000111010100111000110000100011122122211121221221112212221211211121222212111221211212111222211212111221111111111111111111111111", "positions_angstrom": [[0.474, 4.961, 11.303], [3.743, 7.962, 6.411], [9.221, 5.015, 15.276], [6.683, 7.696, 8.306], [9.659, 4.145, 13.966], [1.36, 8.036, 9.617], [4.951, 9.485, 12.057], [2.681, 5.604, 9.415], [7.82, 4.75, 7.464], [2.595, 2.684, 7.74], [5.491, 1.182, 6.577], [0.68, 3.068, 17.091], [4.416, 5.818, 12.609], [5.596, 8.194, 12.728], [5.739, 9.859, 10.686], [7.615, 5.301, 8.982], [2.109, 6.927, 8.72], [10.08, 1.79, 8.576], [6.205, 6.629, 10.762], [6.416, 6.373, 9.19], [4.412, 10.348, 8.539], [3.906, 3.559, 8.059], [4.159, 0.345, 7.003], [9.034, 0.38, 12.541], [3.346, 9.182, 11.819], [9.396, 4.462, 7.3], [3.925, 3.132, 12.841], [4.221, 1.469, 10.72], [6.806, 7.455, 6.694], [1.114, 6.364, 7.588], [6.284, 1.548, 9.073], [2.072, 2.208, 9.176], [2.573, 7.153, 5.558], [4.028, 4.717, 9.18], [5.128, 5.672, 8.527], [0.207, 3.548, 10.513], [10.256, 7.803, 9.769], [6.64, 1.864, 7.508], [7.368, 5.939, 6.438], [2.035, 4.889, 11.852], [2.344, 9.924, 12.863], [10.122, 5.004, 12.697], [10.204, 10.172, 11.646], [9.496, 8.738, 6.766], [3.752, 9.564, 6.11], [1.523, 3.654, 7.067], [3.951, 1.592, 12.318], [0.571, 2.125, 9.798], [4.367, 4.174, 10.626], [0.493, 5.216, 5.371], [6.976, 6.007, 13.301], [6.892, 3.44, 7.231], [8.454, 3.144, 13.518], [9.544, 8.254, 8.327], [1.056, 6.641, 5.996], [10.353, 6.244, 10.422], [9.645, 8.903, 10.802], [0.393, 0.852, 10.786], [3.296, 7.754, 7.975], [2.926, 1.389, 6.849], [8.011, 1.134, 7.11], [4.587, 7.046, 16.306], [3.633, 4.535, 12.031], [10.473, 7.84, 5.813], [5.292, 7.533, 6.078], [9.605, 1.288, 7.082], [10.063, 10.273, 6.701], [5.185, 0.578, 9.764], [0.107, 3.94, 6.363], [7.954, 8.522, 6.224], [10.096, 2.412, 5.974], [5.854, 6.608, 12.369], [3.358, 9.782, 20.382], [8.613, 9.904, 20.666], [2.004, 4.626, 22.682], [8.724, 1.125, 24.064], [7.073, 2.852, 19.099], [4.723, 8.131, 22.489], [3.477, 1.127, 24.074], [6.138, 2.877, 22.964], [8.395, 4.602, 18.558], [1.803, 9.988, 19.084], [1.885, 2.862, 19.114], [9.975, 4.63, 22.478], [0.621, 2.937, 20.735], [9.974, 1.128, 22.482], [4.773, 2.881, 24.44], [5.875, 9.797, 20.82], [4.723, 1.131, 22.486], [0.891, 6.377, 22.964], [3.324, 2.859, 20.609], [0.453, 4.869, 18.783], [8.35, 1.102, 18.786], [9.972, 8.129, 22.479], [2.003, 8.129, 22.684], [8.591, 6.323, 20.54], [10.022, 2.88, 24.438], [7.582, 9.878, 24.488], [7.581, 6.373, 24.493], [7.196, 9.894, 19.196], [6.138, 9.877, 22.966], [2.992, 4.592, 18.845], [5.883, 4.623, 18.912], [2.331, 2.878, 24.5], [9.756, 8.142, 20.37], [9.7, 1.134, 20.358], [3.352, 6.394, 20.641], [2.332, 9.878, 24.499], [4.566, 9.387, 16.483], [3.476, 8.128, 24.076], [7.253, 1.127, 22.672], [4.723, 4.635, 22.488], [2.003, 1.128, 22.686], [0.569, 1.083, 18.877], [0.89, 2.877, 22.968], [5.844, 2.882, 20.805], [7.171, 6.362, 19.054], [5.907, 6.444, 20.759], [10.022, 9.874, 24.438], [8.727, 8.124, 24.065], [9.688, 4.64, 20.372], [7.58, 2.875, 24.487], [4.438, 1.121, 20.339], [4.595, 8.091, 20.376], [0.89, 9.877, 22.967], [1.864, 6.329, 19.211], [7.254, 4.628, 22.674], [7.096, 0.942, 14.621], [8.552, 2.918, 20.531], [4.135, 1.316, 15.569], [7.25, 8.125, 22.68], [3.476, 4.627, 24.075], [10.022, 6.375, 24.435], [8.726, 4.625, 24.063], [0.761, 8.136, 19.003], [0.618, 9.92, 20.826], [4.773, 6.378, 24.45], [1.631, 0.959, 15.679], [2.33, 6.378, 24.495], [4.455, 4.605, 20.35], [8.379, 8.156, 18.881], [0.62, 6.335, 20.853], [4.775, 9.88, 24.445], [6.136, 6.375, 22.972], [3.36, 7.803, 18.655], [2.851, 9.516, 14.365], [3.046, 1.216, 18.745], [2.462, 1.035, 12.681], [5.886, 8.174, 18.718], [7.617, 6.248, 15.033], [7.627, 0.98, 16.267], [5.853, 1.112, 18.968], [3.35, 10.459, 15.79], [6.743, 8.236, 15.074], [0.8, 9.534, 12.661], [7.104, 6.697, 16.945], [0.34, 3.074, 14.403], [7.084, 2.404, 16.91], [7.108, 9.969, 17.008], [6.071, 8.134, 16.524], [0.407, 2.017, 15.797], [9.827, 4.631, 17.17], [3.138, 7.84, 16.954], [2.219, 9.465, 17.075], [4.914, 0.386, 12.947], [7.854, 1.565, 13.095], [6.83, 1.849, 11.942], [9.381, 1.147, 15.999], [1.949, 6.693, 16.89]]}, "run_times": ["melt and quench of 2 cells with the learned potential PET-MAD, 64 runs (169 atoms): 4,422 to 5,879 s each on 4 vCPUs (AMD EPYC).", "r²SCAN relaxation, 128 runs (169 atoms): 109 to 1,428 s each on 16 vCPUs (AMD EPYC, Intel Xeon).", "HSE06 single point, 4 runs (169 atoms): 686 to 1,022 s each on 16 vCPUs (AMD EPYC)."]}